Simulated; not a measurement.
{"film": "Mo5Si3", "face": "Mo₅Si₃(110)", "precursor": "Mo(PF3)6", "co_reactants": ["SiH2I2"], "about": "A calculated cycle of thermal atomic layer deposition (ALD), in growth on one face of the film itself, so it says nothing of nucleation on another material. Its values are calculated, and use a measurement only where they say so. The precursor and the process may never have been tried, and volatility wasn't calculated. * marks an adsorbed species, (g) a gas and (s) a solid. Formulas show which atoms are joined, and no multiple bonds.", "caveat": "In rev-vdW-DF2's tests of this slab with Cl, CO and an adatom, a finer k-mesh than the energies' moved an energy of adsorption by up to 0.01 eV (0.7%), a wider cell (where the site was the same) by 0.010 eV (0.5%), and more held layers by 0.11 eV (5.8%), where the percentages are of those energies' mean size.", "conditions": "Mo(PF3)6 at 10 Pa for 2 s, then SiH2I2 at 100 Pa for 10 s, each followed by 5 s in vacuum.", "method": {"slab": "The slab was cut from the crystal at rev-vdW-DF2's lattice (a = 9.661, c = 4.905 Å), and is 6.8 Å thick, with its lowest 39% of atoms held and Si outermost. In rev-vdW-DF2 it had the lowest surface energy of 18 endings of 3 low-index faces that aren't polar, each in its smallest cell, at chemical potentials midway between those of the film's equilibria with its two neighbouring solids.", "dft": "Plane-wave PAW DFT in our DFT code. Each adsorbed fragment and each step was calculated alone on a slab about 11 to 14 Å wide. Learned potentials proposed poses and paths, and rev-vdW-DF2 gave the structures and the adsorbates' harmonic vibrations. r²SCAN+rVV10, optB88-vdW and RPBE are single points on those. optB88-vdW is close kin to rev-vdW-DF2, so their agreement shows little. RPBE has no dispersion, and can leave a molecule unbound on those structures, which acts as a false barrier to its landing, so its kinetics means little for bulky precursors.", "network": "The steps were listed by rule: the loss of each ligand, the scissions of small fragments, chosen transfers of H and of ligands, and the ways to volatile products. A step outside that list may be faster. A metal complex or silane that any of our cycles doses is taken only in the pose in which it lands, even where a step makes it on the face. Some have a form that is lower by 0.2 to about 2 eV, so such a step can be far too slow.", "rates": "Harmonic transition-state theory, on the adsorbates' own modes less a saddle's lowest, with those under 50 cm⁻¹ raised to that, and ideal gases with their full entropy. There's no tunnelling, and equivalent paths count once. Diffusion and a molecule's landing in its adsorbed state are assumed to have no barrier. An atom joins or leaves a solid, with no barrier, as a bare adatom. On a flat face a lone one usually lies well above the solid, so the last ligand may leave more easily at a real step or island. A metal atom can also do so with one of the face's O, as at a kink, and in a further run with one halogen. Either can give etching, which may or may not be real. Where DFT's layers of a compound film's own elements, or of Al or Zn, gather into islands, atoms also pass straight between those and the solids, which can speed etching as well as growth, though a step's values are a lone adatom's. Other atoms first have to leave theirs.", "simulation": "Our own mean-field rate equations, with 15 sites a nm² and nothing fitted to measurements, ran from the clean face for up to 100 cycles. Residues can go on building up for thousands, so even a growth that isn't marked as still changing may later fall, or stop. By-products never return, one with a metal, Si or B but no C or H leaves no faster than its vapour pressure in that functional allows (where it isn't also a reactant, and the calculated solids and 100 Pa of O2 can make it up; RPBE's is often many powers of ten above the others', and can give false etching), and the face keeps its structure. In a cycle, residues stay on top and block the face, and a solid that their chemical potentials favour is only noted. The precursor was also run by itself, on the steps that all its cycles on this face share, and once more with its metal's carbides, nitrides, oxides and phosphides free to grow and one atomic layer of the film within reach. Any carbon of its own can also become graphite, with no barrier, in a third such run, and in no other. In those three its own O, and its N except on a nitride, are crowded as its other fragments are. No other solid has a surface of its own, so the model can miss the growth of an oxide that ends a real window. The cycles ended sooner only where they repeated exactly, or were very slow to integrate. Any others are marked as still changing if their deposit varied by over 5% plus 0.005 atoms a nm² in the last 30, unless they swing. A swing's mean can depend on the time steps. The metal and each calculated compound of the film's two elements can grow, with no barrier to nucleation or to mixing, though a bare metal atom reaches a compound only through its pure solid, and one atomic layer of the earlier film can react in each cycle, or in the whole of a reactant's run by itself. Many windows rest on that depth. Si or B that nothing takes up stays adsorbed, so its dose limits itself by assumption. Bare foreign adatoms that are under 1e-20 a site name no solid, unless the face also holds islands of them, or bare carbon chains.", "crowding": "A fragment's binding weakens as in DFT's layers of it, or of one with the same two or more atoms other than H, and steeply beyond the densest, which a small cell can make too sharp for a large ligand. Any other, and NH3, is raised by the layer's spreading pressure times its van der Waals footprint, and if it's volatile by at most its binding. Any attraction in DFT's layers is left out, unless single atoms gather into islands. A gas with a calculated vapour pressure counts as volatile above 1e-4 Pa, a sharp switch that can itself start or stop the growth. Only this cycle's own layers lend their curves, so another cycle on this face may crowd the same fragment differently. A molecule that may lie on top of the layer takes almost no room, so one that evaporates slowly can pile up past a layer. A metal complex's saddle is raised as its reactants are, and any other by the mean of its two sides. There are no hydrogen bonds between unlike species, so NH3 and H2O are hindered too much. In 5678 of our rev-vdW-DF2 calculations of a fragment or a saddle in a layer of another, made after this rule was chosen, the mean rise was 0.52 eV, and 0.80 eV by this rule, whose mean error was 0.50 eV (77% of the rises' mean size). 40% of those layers were of O, CO, Cl or F, and 75% on pure metals. A full layer can jam, since a step's products need their whole size in it, which can give a false lack of growth. Growth can be very sensitive to those sizes: making one residue 7% smaller cut one cycle's a hundredfold, and giving fragments that differ only in H their own sizes, in place of one, moved some onsets by over 200 K, in several functionals alike. The model also assumes that H crowds only H, that bare metal atoms crowd only each other, that a co-reactant's own O, N, halogen, Si, B, Al or Zn species crowd only each other (but for O beside a halide or oxide precursor), and that all the rest crowd each other. In DFT's layers those groups do crowd each other. The assumption stands in for a real layer's defects and for reactions on top of it, so the groups' amounts can add up to more than a real face holds. One further run has a single group."}, "checks_against_measurements": ["This model missed our pass mark against published processes (70% of each outcome right, and temperatures within 50 K, better than guessing their median and 75% in order). So did an earlier version, whose cases guided its changes. It ran at its own doses, on flat faces, and is fitted to no case, but wasn't built blind to any. Growth counted, self-limited or not, at any temperature that the paper tried, unless one foreign solid stayed favoured. The figures are rev-vdW-DF2's. Its new cases are too few for a pass. Of 6 processes that grew the metal, it grew it in 3, but all of those are just old cases with one more dose. In 6 that grew an oxide or a nitride, it grew no metal, but nothing else either. For 7 precursors, its temperatures of decomposition were a mean 219 K from the published ones (42% of the absolute temperature; +162 K with its sign), or 120 K (23%; +40 K) if their carbon can become graphite, against 85 K for guessing their median. Many of the published ones are only upper bounds, and one is disputed. On the old cases, which are no test of the changes, it grew the metal in 19 of the 24 that did (RPBE in 4, and rev-vdW-DF2 in 2 if every adsorbate crowds every other), and wrongly in 3 of the 11 that didn't. It was off by 78 K (16%; +58 K) in 18 lowest reported temperatures of growth, against 47 K for guessing, and by 267 K (50%; +255 K) in 8 of decomposition, or 126 K (24%; +37 K) with graphite, against 86 K. Temperatures outside 50 to 650 °C count as those ends, and without graphite 9 of the 15 precursors didn't decompose below 650 °C. Most of the processes that grew the metal burn the ligands of Ru, Rh or Ir, and none confirms the model's growth from a chloride, or of a silicide or an aluminide.", "The model also missed our pass mark on published processes for Co, Cu, Ni, Pt, W and four nitrides, with no silicide or aluminide among them. They were listed beforehand, but the model was then changed after runs on closely related cycles, and a few weren't calculated. In rev-vdW-DF2 it grew the metal in 13 of 15 that did (7 if every adsorbate crowds every other, and 4 in RPBE), though two of those were only a Cu precursor's own decomposition. The count stayed at 13 until more of nitrogen's steps were added, which made it 14, but that came after these results had been seen, so the gain is no test. It grew the metal in just 2 of 12 more that had been set aside as poorer tests. It grew a conducting nitride in 2 of 10 that did, and only from 450 °C. Of 28 that gave an oxide, another nitride or nothing, it wrongly grew the conductor in 11 (4 with that crowding), and nothing in 14. With O₂ or O₃ as the only co-reactant, all 12 processes of Co, Cu, Ni and W really gave oxides, but it gave the metal in 7. It was off by a mean 122 K (23% of the absolute temperature; +89 K with its sign) in 11 lowest reported temperatures of growth, most of all on the nitrides, against 79 K for guessing their median. In 11 temperatures of decomposition, many only bounds and none on Cu or Ni, it was off by 264 K (51%; +264 K), or 135 K (26%; +84 K) with graphite, against 66 K. Those figures count as 650 °C the 2 that didn't grow below that, and the 7 that didn't decompose (1 with graphite).", "Against the tabulated enthalpies of 26 whole reactions of 12 precursors (halides, carbonyls and RuO₄), for each molecule of precursor, the mean absolute error was 1.57 eV (47% of the mean size) in rev-vdW-DF2, 1.59 (47%) in r²SCAN+rVV10, 1.94 (57%) in optB88-vdW and 1.76 (52%) in RPBE. Every one was too far uphill in every method, so the methods' spread doesn't show this error. VASP repeated three of them in all but RPBE, and was a further 0.05 to 0.36 eV uphill (2% to 13% of the error). In rev-vdW-DF2, 93 differences between them of over 0.3 eV (5.1 on average) were 15% off, and 95% had the right sign. So rev-vdW-DF2 missed our pass mark (0.5 eV and 15%). For 3 that burn two precursors' ligands, the mean absolute error was 5.53 eV (8.9% of the mean size) in rev-vdW-DF2, 4.46 (7.1%) in r²SCAN+rVV10, 5.67 (9.1%) in optB88-vdW and 4.88 (7.8%) in RPBE. So rev-vdW-DF2 missed our pass mark (the same).", "Against 15 barriers of small molecules on Ru, Rh, Ir and NiAl, derived from measurements (three are those of functionals that match molecular beams, one of them RPBE), the mean absolute error was 0.41 eV (46% of the mean size) in rev-vdW-DF2, 0.50 (55%) in r²SCAN+rVV10, 0.35 (39%) in optB88-vdW and 0.16 (18%) in RPBE. On average rev-vdW-DF2 put the 7 from the gas 0.56 eV (77%) too low, the 5 splittings on the surface 0.29 eV (31%) too low and the 3 recombinations 0.28 eV (22%) too high. In rev-vdW-DF2, 29 differences between them of over 0.2 eV (0.87 on average) were 58% off, and 86% had the right sign. So rev-vdW-DF2 missed our pass mark (0.2 eV and 25%, with differences under 50% off and 85% right in sign). RPBE met it. Trends between faces are barely tested. No measured case had a halogen, a precursor or a large ligand, or was on Mo or a silicide.", "Against 9 binding energies of H, O and small molecules on Ru, Rh and Ir, derived from measurements, the mean absolute error was 0.33 eV (29% of the mean size) in rev-vdW-DF2, 0.49 (43%) in r²SCAN+rVV10, 0.33 (29%) in optB88-vdW and 0.29 (25%) in RPBE. In rev-vdW-DF2, all of them were too strong. RPBE's error is mostly that of NH₃ and two alkanes, which it binds too weakly or not at all. In rev-vdW-DF2, 7 differences between them of over 0.2 eV (0.61 on average) were 25% off, and 100% had the right sign. So rev-vdW-DF2 missed our pass mark (0.2 eV and 25%, with differences under 50% off and 85% right in sign). Trends between faces are barely tested. No measured case had a halogen, a precursor or a large ligand, or was on Mo or a compound."], "this_network": {"fragments": 63, "steps": {"with a saddle": 66, "with no saddle on their lowest proposed path": 3, "with an estimated top": 5, "dropped, since a fragment of theirs falls apart by itself": 2, "left out for want of a value": 1}, "layers": 10, "left_out": ["Mo(PF3)3* → Mo(PF3)2* + PF3*"]}, "how_steps_are_given": "Each functional's list is the reaction energy and the barrier (electronic, in eV), and log10 of the rate constant per second at 200, 300 and 400 °C. All are for the bare face, and count from reactants that lie apart, so crowding changes them. A rate is the constant times each reactant's coverage, and a landing's is for one site at its dose's pressure. The bonds and the prefactor are rev-vdW-DF2's, and the prefactor goes with the electronic barrier at 300 °C. The lists of fastest steps rank only scissions, chosen transfers and desorption, and not additions or most other reverse steps, which may be faster.", "cycle": {"no_result": "The steps that have a value don't close into a cycle that gives only the film and gases."}, "competing_reactions": {"fastest_steps_of_each_reactant_and_ligand": {"Mo(PF3)6*": [{"step": "Mo(PF3)6* → Mo(PF3)6(g)", "rev-vdW-DF2": [0.48, 0.48, 13.0, 13.1, 13.1], "r²SCAN+rVV10": [0.59, 0.59, 12.0, 12.9, 13.1], "optB88-vdW": [0.69, 0.69, 11.0, 12.0, 12.8], "RPBE": [-0.26, 0.0, 13.0, 13.1, 13.1], "log10_prefactor": 17.3}, {"step": "Mo(PF3)6* → Mo(PF3)5* + PF3*", "rev-vdW-DF2": [-0.85, 1.34, -0.8, 1.7, 3.4], "r²SCAN+rVV10": [-1.07, 1.42, -1.6, 1.0, 2.9], "optB88-vdW": [-0.8, 1.23, 0.4, 2.7, 4.3], "RPBE": [0.47, 1.61, -3.6, -0.6, 1.4], "bonds_at_the_saddle": "Mo–P 3.77 Å", "log10_prefactor": 13.5}], "SiH2I2*": [{"step": "SiH2I2* → SiHI2* + H*, with no saddle by assumption", "note": "Many starts of SiH2I2* fell apart as they relaxed on the learned potential PET-MAD, so the simulation lets it split and rejoin with no saddle, beside any path that has one. DFT didn't test that.", "reaction_energy_eV": {"rev-vdW-DF2": -0.4, "r²SCAN+rVV10": -0.47, "optB88-vdW": -0.44, "RPBE": -0.8}}, {"step": "SiH2I2* → SiH2I* + I*", "rev-vdW-DF2": [-0.87, 0.44, 8.2, 9.1, 9.6], "r²SCAN+rVV10": [-0.95, 0.45, 8.2, 9.0, 9.6], "optB88-vdW": [-0.92, 0.46, 8.0, 8.9, 9.5], "RPBE": [-1.18, 0.43, 8.4, 9.2, 9.7], "bonds_at_the_saddle": "Si–I 3.46 Å", "log10_prefactor": 13.0}, {"step": "SiH2I2* → SiHI2* + H*", "note": "In DFT further bonds parted beyond its top.", "rev-vdW-DF2": [-0.4, 0.85, 5.2, 6.6, 7.6], "r²SCAN+rVV10": [-0.47, 0.97, 3.9, 5.6, 6.7], "optB88-vdW": [-0.44, 0.89, 4.7, 6.2, 7.3], "RPBE": [-0.8, 0.88, 4.9, 6.3, 7.4], "bonds_at_the_saddle": "Si–H 1.99 Å", "log10_prefactor": 14.1}, {"step": "SiH2I2* → SiH2I2(g)", "rev-vdW-DF2": [2.07, 2.07, -3.8, -0.1, 2.4], "r²SCAN+rVV10": [2.1, 2.1, -4.2, -0.4, 2.2], "optB88-vdW": [1.99, 1.99, -2.9, 0.6, 3.0], "RPBE": [0.53, 0.53, 12.6, 13.1, 13.1], "log10_prefactor": 18.1}], "PF3*": [{"step": "PF3* → PF3(g)", "rev-vdW-DF2": [1.23, 1.23, 4.4, 6.5, 7.9], "r²SCAN+rVV10": [1.5, 1.5, 1.5, 4.1, 5.9], "optB88-vdW": [1.23, 1.23, 4.4, 6.4, 7.9], "RPBE": [0.61, 0.61, 11.0, 12.0, 12.6], "log10_prefactor": 17.3}, {"step": "PF3* → PF2* + F*", "rev-vdW-DF2": [-1.05, 0.84, 3.8, 5.3, 6.4], "r²SCAN+rVV10": [-1.02, 0.93, 2.8, 4.5, 5.7], "optB88-vdW": [-1.05, 0.88, 3.4, 5.0, 6.1], "RPBE": [-1.06, 0.87, 3.5, 5.0, 6.2], "bonds_at_the_saddle": "P–F 1.93 Å", "log10_prefactor": 12.7}]}, "by_thermodynamics": {"about": "Each reactant's most favourable overall reaction by itself or with the film, whatever its rate, among the calculated solids and this network's gases, by rev-vdW-DF2's free energy at 300 °C.", "Mo(PF3)6": {"reaction": "17/8 Mo5Si3(s) + Mo(PF3)6(g) → 15/8 Mo3Si(s) + 6 MoP(s) + 9/2 SiF4(g)", "electronic energy, and free energy at 200, 300 and 400 °C with each gas at 1 bar, in eV": {"rev-vdW-DF2": [-16.1, -18.45, -18.89, -19.32], "r²SCAN+rVV10": [-16.38, -18.72, -19.16, -19.6], "optB88-vdW": [-16.5, -18.85, -19.29, -19.72], "RPBE": [-15.41, -17.76, -18.2, -18.63]}, "agreement": "The functionals agree on the sign at 300 °C, where they differ by up to 1.09 eV, or 6% of its mean size."}, "SiH2I2": {"reaction": "1/14 Mo5Si3(s) + SiH2I2(g) → 5/14 MoSi2(s) + 1/2 SiI4(g) + H2(g)", "electronic energy, and free energy at 200, 300 and 400 °C with each gas at 1 bar, in eV": {"rev-vdW-DF2": [-0.38, -0.55, -0.57, -0.6], "r²SCAN+rVV10": [-0.36, -0.52, -0.55, -0.58], "optB88-vdW": [-0.28, -0.44, -0.47, -0.5], "RPBE": [-0.21, -0.38, -0.4, -0.43]}, "agreement": "The functionals agree on the sign at 300 °C, where they differ by up to 0.17 eV, or 34% of its mean size."}}, "decomposition_in_the_gas": {"method": "Single points in Gaussian bases in our DFT code, on PBE0-D3(BJ) structures, for the single steps that a search with the learned potential OrbMol-v2 found likeliest. Saddles have transition-state theory's rates, and bonds that break without one a ceiling, from rejoining at every collision. The rates are for 10 Pa of the vapour in 100 Pa of N2, and are forward ones alone, so less is lost where the products rejoin. Surfaces, chains and routes of several steps aren't counted, and can be far faster. Against 5 measured rates of silanes' and aluminium alkyls' eliminations at high pressure, the rates were off by a mean factor of 18.1 in ωB97M-V, 19.8 in PBE0-D3(BJ) and 86.0 in r²SCAN-D4. As free-energy barriers, in ωB97M-V, 8 differences between them of over 0.2 eV (0.68 on average) were 29% off, and 100% had the right sign. So ωB97M-V missed our pass mark (tenfold, with differences under 50% off and 85% right in sign). No transition metal's rate was checked, nor the slowing at low pressure. These rates aren't in the simulation.", "Mo(PF3)6": {"fastest_at_400_°C": "Mo(PF3)6 → Mo(PF3)5 + PF3", "log10 of a ceiling on the calculated channels' forward rate per second at 200, 300 and 400 °C": {"ωB97M-V": [0.9, 4.5, 6.5], "PBE0-D3(BJ)": [0.1, 3.7, 6.2], "r²SCAN-D4": [0.7, 4.3, 6.5], "ωB97M(2)": [-0.1, 3.6, 6.1]}}, "SiH2I2": {"fastest_at_400_°C": "SiH2I2 → SiHI + HI", "log10 of the calculated channels' forward rate per second at 200, 300 and 400 °C": {"ωB97M-V": [-13.2, -8.7, -5.7], "PBE0-D3(BJ)": [-14.2, -9.5, -6.2], "r²SCAN-D4": [-14.1, -9.3, -6.1], "ωB97M(2)": [-13.8, -9.3, -6.1], "CCSD(T)": [-13.5, -9.0, -5.8]}}}}, "simulated_growth": {"no_result": "Whether it grows is unknown, since a step or a species that a cycle may need has no value."}}